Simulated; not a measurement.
{"material": "amorphous SiO₂/largely crystalline HfO₂ with an oxide layer of 50% C and 50% Gd", "family": "dipole layers between amorphous silica and largely crystalline hafnia", "design": {"dopant": "Gd", "codopant": "C", "share": 50}, "added_cations_1e14_per_cm2": {"C": 3.63, "Gd": 3.63}, "method": "Learned potentials made this structure. NEP89 quenched the two films, and PET-MAD relaxed them, and then, with every mass set to 25 u, melted the middle of the stack at 5000 K, held it at 3200 K for 4.5 ps, cooled it to 1400 K in 9 ps and then to 100 K, and relaxed it. r²SCAN in VASP at 420 eV (PAW, Γ point, dipole correction) then relaxed it for up to 12 steps, towards 0.12 eV/Å. Atoms tagged 0 stayed where the potentials put them, and those tagged 2 moved as one body. A threshold shift is the vacuum step of a blank, which is the same stack with a layer of HfO₂, less this stack's. The learned potential is poor for open 4f shells, so it melted Y in place of Gd, and only the DFT relaxation tells the two apart. There Gd is trivalent, with its 4f electrons held in the core, so their levels are left out of the gap. In trials with C alone, no chain of bonds joined the silica to the hafnia in 12 of 16 cells. The shift of such a cell is that of two separate faces with the oxide between them, and not of a bonded gate stack. About half of the carbon was free CO₂. Our DFT code has no PAW file of Eu, Gd or Yb with 4f in the core, so VASP calculated these cells. The undoped ones are our DFT code's.", "check_against_measurements": "This method missed its check: for six elements, differences between mean shifts were 0.32 V off, where 0.25 was allowed and predicting no change gives 0.44. That supports a large change's direction, and not its size. The other quantities are unchecked. No measured shift was compared for C. Measured with Gd alone, in other stacks: about −0.35 V from a cap of unknown dose, though +0.11 V without the gate's silicon overlayer (Caraveo-Frescas et al., Applied Physics Letters, 2012).", "limits": "There is no silicon channel, gate metal or fixed charge, and the layer was put at the interface by hand. The potentials have no explicit long-range electrostatics. PET-MAD's energies favour large dipoles more than r²SCAN's do, so it probably exaggerates differences between layers. The slab's free faces can set its gap. The melt's height is fixed by an assumed volume for each oxide, which the added thickness mostly repeats.", "note": "This is one small glass. Its step scatters from glass to glass by 0.6 to 1.2 V, depending on the layer, so only the mean of many is a prediction. A state's shares are of its weight inside VASP's PAW spheres, and another division would give other shares.", "zero_of_the_shifts": "The blank only adds HfO₂ to HfO₂, which should shift nothing, yet its vacuum step lies 0.26 ± 0.05 V from that of the stack with no layer, for an unknown cause. So the zero of these shifts is unsure by about that much, and those from the blank were mostly more negative than the measured ones.", "threshold_shift_of_all_cells_V": {"mean": -0.53, "standard_error": 0.09, "cells": 125, "mean_from_the_stack_with_no_layer": -0.276}, "r2SCAN": {"vacuum_step_hafnia_less_silica_eV": 0.615, "slab_gap_eV": 3.449, "highest_filled_state_shares": {"Si": 0.0, "O": 0.87, "Hf": 0.07, "Gd": 0.06, "C": 0.0}, "lowest_empty_state_shares": {"Si": 0.3, "O": 0.44, "Hf": 0.0, "Gd": 0.26, "C": 0.0}, "threshold_shift_V": -1.863, "largest_force_left_eV_per_angstrom": 0.622, "dopants": {"C": {"effective_coordination_number": 2.24, "oxygen_bond_angstrom": 1.2, "share_of_its_oxygens_on_Si": 0.0, "share_of_its_oxygens_on_Hf": 0.11}, "Gd": {"effective_coordination_number": 5.23, "oxygen_bond_angstrom": 2.276, "share_of_its_oxygens_on_Si": 0.2, "share_of_its_oxygens_on_Hf": 0.65}}, "Si_O_Si_bridges": 44, "oxygens_on_one_Si": 8, "O_O_bonds": 0}, "structure_from_the_learned_potentials": {"cell_angstrom": [10.5, 10.5, 30.0], "elements": "Si O O O O O O Si O Si O O Si O Si Si O O O O O O O Si O Si Si Si O Si O O Si O Si O O O Si Si O O O O O O Si Si O O O O O O Si Si O O O O O Si Si O O O O Si O Si O Si Hf O O Hf O O Hf Hf Hf O O Hf O O Hf O O O O O O Hf Hf O O Hf O O O O O O O O Hf O O Hf O O Hf Hf O O Hf O O O O O O Hf O Hf O O O Hf O O O Hf Hf Hf Hf O O O O O Hf Hf O O O O O O Gd C O O Gd C O O O O C Gd O C O Gd", "tags": "1110101010101110100110010101011000111110100101100001110011010011010000012111122211122211212122121112111211122212212212112221211112122121212122221111111111111111111111", "positions_angstrom": [[8.109, 3.424, 11.754], [2.302, 0.226, 11.392], [2.01, 5.468, 10.784], [4.388, 4.452, 6.223], [2.676, 8.035, 11.726], [7.135, 4.186, 6.156], [2.4, 2.947, 11.981], [8.097, 5.47, 6.532], [6.647, 2.862, 12.184], [2.338, 1.19, 5.968], [6.36, 1.497, 9.946], [5.652, 2.505, 7.601], [5.739, 7.422, 9.791], [7.045, 6.459, 10.062], [9.823, 5.462, 13.2], [0.326, 8.301, 8.593], [8.492, 10.275, 10.099], [5.387, 7.601, 8.201], [7.51, 8.94, 7.134], [6.807, 0.167, 12.129], [3.181, 9.451, 14.397], [2.685, 3.723, 7.936], [7.8, 0.941, 7.725], [2.044, 4.523, 12.165], [9.202, 10.196, 5.579], [6.059, 1.481, 11.589], [0.176, 9.542, 5.91], [3.158, 6.515, 11.407], [9.549, 5.746, 5.831], [3.092, 1.646, 11.283], [10.101, 6.702, 12.208], [5.148, 8.707, 5.939], [6.307, 1.23, 8.372], [0.181, 9.492, 7.525], [1.772, 9.222, 11.074], [7.168, 0.397, 21.042], [9.754, 7.869, 9.751], [4.49, 6.692, 10.519], [7.363, 5.115, 9.248], [5.132, 10.328, 6.196], [9.193, 2.275, 11.679], [1.743, 5.409, 5.996], [5.978, 4.854, 8.437], [3.261, 5.528, 12.754], [0.517, 6.892, 7.802], [3.441, 1.945, 9.726], [3.467, 7.413, 20.067], [0.481, 6.482, 6.228], [0.49, 7.967, 5.443], [2.345, 2.781, 5.51], [3.814, 0.568, 5.65], [6.145, 8.866, 10.385], [1.607, 8.865, 9.484], [0.706, 4.578, 13.095], [2.765, 4.144, 6.365], [6.256, 7.944, 6.87], [7.944, 3.887, 10.146], [8.241, 8.442, 11.928], [8.501, 5.274, 8.107], [4.515, 1.411, 11.998], [6.557, 0.323, 5.533], [7.849, 10.387, 6.464], [7.449, 9.583, 11.089], [0.308, 9.168, 11.763], [1.267, 0.123, 5.338], [0.865, 2.387, 9.46], [5.297, 0.058, 7.821], [2.272, 2.344, 8.681], [1.971, 1.234, 7.551], [5.749, 4.013, 7.047], [7.004, 6.656, 6.252], [9.703, 8.03, 11.39], [9.999, 2.199, 24.227], [4.061, 8.662, 19.166], [1.748, 2.264, 18.845], [5.714, 5.597, 20.462], [8.876, 5.645, 19.296], [3.601, 3.948, 24.653], [2.158, 7.446, 23.132], [4.749, 5.696, 24.219], [0.541, 2.096, 20.556], [4.39, 2.382, 18.831], [4.644, 7.38, 21.201], [9.997, 5.698, 24.235], [5.999, 5.697, 22.634], [6.041, 0.446, 24.601], [8.238, 3.716, 19.233], [1.802, 3.932, 20.986], [8.849, 7.449, 24.662], [1.895, 0.508, 20.978], [8.852, 0.455, 24.661], [9.423, 5.786, 14.726], [8.85, 3.947, 24.657], [4.747, 9.193, 24.225], [0.509, 9.226, 20.367], [0.748, 9.191, 22.65], [9.372, 9.254, 18.93], [8.065, 5.533, 16.173], [6.304, 4.475, 18.622], [0.792, 3.95, 24.6], [7.318, 7.626, 21.055], [9.724, 3.75, 20.744], [9.631, 2.105, 18.817], [3.276, 9.195, 22.838], [10.025, 7.414, 20.507], [9.499, 9.824, 14.928], [8.271, 7.561, 19.24], [8.528, 2.199, 22.838], [0.792, 0.448, 24.6], [7.414, 7.448, 23.128], [6.873, 9.474, 18.9], [3.6, 7.446, 24.652], [9.999, 9.197, 24.237], [0.209, 5.49, 20.474], [8.527, 9.2, 22.85], [3.273, 5.696, 22.836], [5.297, 3.544, 17.145], [0.755, 2.197, 22.644], [1.056, 4.874, 18.707], [3.448, 4.148, 17.21], [0.747, 5.701, 22.648], [3.279, 2.195, 22.843], [6.041, 3.953, 24.6], [3.022, 3.97, 19.271], [3.601, 0.444, 24.656], [5.646, 2.177, 20.504], [7.081, 3.955, 20.974], [8.934, 4.078, 17.194], [6.328, 4.727, 15.852], [7.415, 0.449, 23.133], [2.04, 7.552, 20.818], [8.526, 5.699, 22.847], [6.04, 7.443, 24.596], [8.357, 0.429, 19.421], [7.412, 3.949, 23.128], [5.754, 9.104, 20.593], [4.747, 2.196, 24.232], [9.845, 0.446, 20.793], [6.001, 2.203, 22.649], [1.511, 9.516, 18.763], [0.791, 7.448, 24.61], [6.002, 9.192, 22.643], [2.163, 3.946, 23.127], [2.164, 0.445, 23.129], [2.066, 0.92, 14.9], [1.643, 6.816, 15.973], [4.514, 3.947, 20.747], [6.463, 10.195, 16.119], [7.047, 1.994, 18.992], [4.493, 10.404, 17.074], [0.451, 3.265, 17.362], [5.512, 0.451, 16.461], [4.699, 0.377, 20.576], [5.524, 1.715, 16.221], [5.751, 8.342, 17.371], [2.77, 7.0, 16.092], [6.171, 7.024, 19.044], [7.81, 7.262, 17.083], [9.901, 1.381, 15.919], [8.511, 4.677, 12.648], [2.633, 10.439, 14.64], [9.402, 1.652, 9.7], [3.914, 7.194, 16.212], [9.692, 0.345, 15.416], [3.677, 5.964, 19.372], [3.135, 0.353, 19.0]]}, "structure_after_r2SCAN": {"cell_angstrom": [10.5, 10.5, 30.0], "elements": "Si O O O O O O Si O Si O O Si O Si Si O O O O O O O Si O Si Si Si O Si O O Si O Si O O O Si Si O O O O O O Si Si O O O O O O Si Si O O O O O Si Si O O O O Si O Si O Si Hf O O Hf O O Hf Hf Hf O O Hf O O Hf O O O O O O Hf Hf O O Hf O O O O O O O O Hf O O Hf O O Hf Hf O O Hf O O O O O O Hf O Hf O O O Hf O O O Hf Hf Hf Hf O O O O O Hf Hf O O O O O O Gd C O O Gd C O O O O C Gd O C O Gd", "tags": "1110101010101110100110010101011000111110100101100001110011010011010000012111122211122211212122121112111211122212212212112221211112122121212122221111111111111111111111", "positions_angstrom": [[8.111, 3.505, 11.86], [2.332, 0.162, 11.35], [2.165, 5.42, 10.658], [4.388, 4.452, 6.223], [2.678, 7.98, 11.755], [7.135, 4.186, 6.156], [2.453, 2.892, 11.933], [8.097, 5.47, 6.532], [6.63, 2.914, 12.202], [2.338, 1.19, 5.968], [6.384, 1.532, 9.944], [5.652, 2.505, 7.601], [5.773, 7.49, 9.792], [7.08, 6.532, 10.016], [9.934, 5.551, 13.059], [0.326, 8.301, 8.593], [8.52, 10.351, 10.157], [5.387, 7.601, 8.201], [7.51, 8.94, 7.134], [6.832, 0.207, 12.164], [4.594, 10.006, 14.406], [2.685, 3.723, 7.936], [7.8, 0.941, 7.725], [2.106, 4.475, 12.038], [9.202, 10.196, 5.579], [6.094, 1.515, 11.598], [0.176, 9.542, 5.91], [3.22, 6.489, 11.399], [9.549, 5.746, 5.831], [3.119, 1.578, 11.244], [10.066, 6.56, 11.799], [5.148, 8.707, 5.939], [6.307, 1.23, 8.372], [0.181, 9.492, 7.525], [1.775, 9.159, 11.091], [8.648, 1.364, 20.822], [9.649, 7.987, 9.647], [4.571, 6.751, 10.568], [7.365, 5.15, 9.262], [5.132, 10.328, 6.196], [9.172, 2.335, 11.716], [1.743, 5.409, 5.996], [5.978, 4.854, 8.437], [3.295, 5.464, 12.712], [0.517, 6.892, 7.802], [3.458, 1.896, 9.686], [4.952, 8.462, 19.856], [0.481, 6.482, 6.228], [0.49, 7.967, 5.443], [2.345, 2.781, 5.51], [3.814, 0.568, 5.65], [6.174, 8.946, 10.358], [1.618, 8.787, 9.497], [0.723, 4.55, 12.857], [2.765, 4.144, 6.365], [6.256, 7.944, 6.87], [7.935, 3.99, 10.24], [8.24, 8.443, 11.914], [8.501, 5.274, 8.107], [4.544, 1.373, 11.961], [6.557, 0.323, 5.533], [7.849, 10.387, 6.464], [7.471, 9.631, 11.12], [0.302, 9.098, 11.745], [1.267, 0.123, 5.338], [0.894, 2.429, 9.49], [5.297, 0.058, 7.821], [2.272, 2.344, 8.681], [1.971, 1.234, 7.551], [5.749, 4.013, 7.047], [7.004, 6.656, 6.252], [9.666, 8.022, 11.291], [11.49, 3.237, 23.992], [5.578, 9.694, 18.953], [3.223, 3.373, 18.672], [7.216, 6.698, 20.318], [10.329, 6.647, 19.122], [5.092, 4.986, 24.419], [3.65, 8.484, 22.897], [6.24, 6.734, 23.985], [1.994, 3.105, 20.328], [5.905, 3.518, 18.615], [6.133, 8.445, 20.994], [11.488, 6.736, 24.001], [7.49, 6.735, 22.4], [7.532, 1.484, 24.366], [9.788, 4.661, 18.925], [3.287, 4.95, 20.802], [10.34, 8.487, 24.428], [3.359, 1.532, 20.748], [10.344, 1.493, 24.427], [9.933, 6.257, 14.476], [10.341, 4.985, 24.422], [6.239, 10.232, 23.991], [1.978, 10.23, 20.155], [2.24, 10.23, 22.416], [10.836, 10.24, 18.718], [9.068, 6.337, 16.28], [8.033, 5.374, 17.919], [2.283, 4.988, 24.365], [8.744, 8.618, 20.803], [11.211, 4.733, 20.492], [11.119, 3.052, 18.578], [4.768, 10.233, 22.603], [11.48, 8.444, 20.308], [11.245, 11.355, 14.393], [9.732, 8.544, 19.003], [10.019, 3.237, 22.603], [2.284, 1.486, 24.366], [8.905, 8.486, 22.894], [8.317, 10.43, 18.676], [5.092, 8.484, 24.418], [11.491, 10.236, 24.003], [1.62, 6.528, 20.311], [10.018, 10.238, 22.616], [4.764, 6.735, 22.602], [6.529, 4.489, 16.815], [2.246, 3.235, 22.41], [2.584, 6.058, 18.608], [4.646, 5.083, 17.01], [2.238, 6.739, 22.414], [4.771, 3.233, 22.609], [7.533, 4.991, 24.366], [4.49, 5.05, 19.163], [5.092, 1.482, 24.422], [7.155, 3.247, 20.297], [8.544, 5.024, 20.656], [10.522, 5.123, 17.005], [7.286, 5.811, 15.565], [8.906, 1.487, 22.899], [3.537, 8.621, 20.623], [10.017, 6.738, 22.613], [7.532, 8.481, 24.362], [9.862, 1.421, 19.199], [8.903, 4.988, 22.894], [7.223, 10.214, 20.397], [6.239, 3.234, 23.998], [11.316, 1.447, 20.578], [7.493, 3.241, 22.415], [2.991, 10.495, 18.562], [2.282, 8.487, 24.375], [7.493, 10.23, 22.409], [3.654, 4.984, 22.893], [3.655, 1.483, 22.895], [3.656, 1.566, 15.002], [2.963, 6.903, 15.739], [6.043, 5.027, 20.526], [7.855, 11.178, 15.804], [8.545, 2.983, 18.86], [5.911, 11.433, 16.826], [2.154, 4.566, 17.081], [6.92, 1.448, 16.165], [6.178, 1.461, 20.331], [6.927, 2.723, 15.9], [7.152, 9.31, 17.144], [3.992, 7.375, 16.045], [7.658, 7.878, 18.776], [9.193, 8.216, 16.857], [11.698, 2.919, 15.378], [8.551, 4.708, 12.804], [4.135, 11.036, 14.711], [9.378, 1.764, 9.712], [4.978, 7.968, 16.279], [11.468, 1.877, 14.886], [5.171, 7.008, 19.17], [4.574, 1.415, 18.766]]}, "run_times": ["melt and quench of 2 cells with the learned potential PET-MAD, 64 runs (166 atoms): 3,452 to 7,091 s each on 4 vCPUs (AMD EPYC).", "r²SCAN relaxation in VASP, 126 runs (166 atoms): 1,033 to 8,499 s each on 16 vCPUs (AMD EPYC, Intel Xeon).", "HSE06 single point in VASP, 4 runs (166 atoms): 1,476 to 3,916 s each on 16 vCPUs (AMD EPYC)."]}